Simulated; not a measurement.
{"formula": "La4AuPTe2", "space_group": "P2/m", "property": "Mössbauer parameters", "of": {"nucleus": "197Au"}, "method": {"name": "r²SCAN+rVV10", "program": "dft", "known_error": "Those of linear gold(I) were 11 to 38% too small, and those of square-planar gold(III) up to 1.9 mm/s off, most of all where the measured one is near zero."}, "notes": ["Spin–orbit coupling is left out, which can move the gradients at and beside Au and Te. In our tests it moved some heavy elements' by next to nothing, and Bi's in Bi₂Se₃ by over half.", "The line was fitted to shifts from −1.47 to +2.45 mm/s, so one outside that range may be further off."], "values": {"sites": {"Au": {"isomer_shift_mm_per_s": null, "quadrupole_splitting_mm_per_s": -2.19, "Vzz_1e21_V_per_m2": -20.1, "asymmetry": 0.41, "Vzz_axis": "at 75° to its shortest bond (to La)"}}}, "structure": {"cell": {"a": 7.748, "b": 4.364, "c": 7.803, "beta": 108.87}, "sites": [["La", "2m", 0.2696, 0, 0.7754], ["La", "2n", 0.2478, 0.5, 0.2262], ["Au", "1a", 0, 0, 0], ["P", "1e", 0.5, 0.5, 0], ["Te", "1f", 0, 0.5, 0.5], ["Te", "1g", 0.5, 0, 0.5]], "relaxed_in": "r²SCAN+rVV10", "starting_structure": "a calculated one from the Alexandria database"}, "ground_state": {"method": "r²SCAN+rVV10", "program": "dft", "energy_above_hull_meV_per_atom": 62, "magnetic_order": "none"}, "notes_on_the_results": {"notes": ["The parameters are for atoms at rest. Velocities are for the γ ray of 77.3 keV. The splitting has the sign of eQVzz, for the ground level's tabulated quadrupole moment Q of +547 mb (Stone, IAEA, INDC(NDS)-0833, 2021).", "At Au the isomer shift comes out as +8.76 mm/s.", "By Löwdin's projections in the DFT code, Au's d orbitals hold 9.56 electrons, and dxy + dx²−y² − (dxz + dyz)/2 − dz² is 0.00, with z along the axis of Vzz. These counts move charge from anions to cations, so they compare only between sites with like neighbours, and to about 0.03 electron. A positive imbalance makes Vzz more positive, but uneven p orbitals, which aren't counted, often outweigh it.", "The isomer shift is against a source in Pt, from the density at the nucleus by a straight line that is fitted to the measured shifts of 12 sites. It misses those by nearly a fifth of their range, so the shift isn't given as a value."]}, "run_times": {"this_property": ["r²SCAN+rVV10 single point with electric field gradients (8 atoms, 1,620 k-points): 47 s on 16 vCPUs (Intel Xeon).", "r²SCAN+rVV10 single point with electric field gradients on a coarser k-mesh as a check (8 atoms, 784 k-points): 3.3 min on 4 vCPUs (Intel Xeon).", "r²SCAN+rVV10 single point (8 atoms, 384 k-points): 25 s on 16 vCPUs (AMD EPYC).", "Together these used 32 vCPU-minutes."]}}